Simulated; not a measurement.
{"formula": "Ni3Zn2Si", "space_group": "Cmmm", "property": "band gap", "method": {"name": "HSE06, without phonons or spin–orbit coupling", "program": "dft", "known_error": "In our tests HSE06 closed several narrow gaps, of up to 0.3 eV, and an optical one of 0.75 eV. A zero can also be false where the real crystal has a lower symmetry."}, "values": {"band_gap_eV": 0.0}, "structure": {"cell": {"a": 3.906, "b": 11.752, "c": 5.935}, "sites": [["Ni", "4k", 0, 0, 0.2605], ["Ni", "8n", 0, 0.3259, 0.2763], ["Zn", "2b", 0.5, 0, 0], ["Zn", "2c", 0.5, 0, 0.5], ["Zn", "4i", 0, 0.1665, 0], ["Si", "4j", 0, 0.1604, 0.5]], "relaxed_in": "r²SCAN", "starting_structure": "a calculated one from the Alexandria database"}, "ground_state": {"method": "r²SCAN", "program": "dft", "energy_above_hull_meV_per_atom": 18, "band_gap_eV": 0.0, "magnetic_order": "none"}, "run_times": {"this_property": ["HSE06 single point with band energies (12 atoms, 144 k-points, bands at 10 k-points): 38 s on 16 vCPUs (AMD EPYC)."]}}